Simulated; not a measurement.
{"formula": "In3HfI7", "space_group": "Cm", "property": "electric field gradients and quadrupole couplings", "method": {"name": "r²SCAN+rVV10", "program": "dft", "known_error": "In our tests on 74 crystals, 83 quadrupole couplings of various elements lay typically 10% from the measured ones, and within 25% four times in five, though small ones can be far off."}, "notes": ["The gradients are for atoms at rest. Vzz is the tensor's principal value of largest size. A coupling is the size of eQVzz/h, for the isotope's tabulated quadrupole moment Q (Stone, IAEA, INDC(NDS)-0833, 2021). A site's number counts its element's sites in the structure's order.", "Spin–orbit coupling is left out, which can move the gradients at and beside In, Hf and I. In our tests it moved some heavy elements' by next to nothing, and Bi's in Bi₂Se₃ by over half.", "The remaining notes are on the crystal's structure and ground state.", "The gap of a halide in r²SCAN+rVV10 is typically 25 to 35% too narrow, by our tests."], "caution": "Some of these results are doubtful; see the notes after them.", "structure": {"cell": {"a": 12.219, "b": 9.662, "c": 9.032, "beta": 121.36}, "sites": [["In", "2a", 0, 0, 0], ["In", "4b", -0.0153, 0.317, 0.4104], ["Hf", "2a", 0.495, 0, 0.9171], ["I", "2a", 0.3001, 0, -0.0025], ["I", "2a", 0.6807, 0, 0.8188], ["I", "2a", 1.005, 0, 0.3772], ["I", "4b", 0.142, 0.3013, 0.1836], ["I", "4b", 0.3687, 0.2183, 0.6796]], "relaxed_in": "r²SCAN+rVV10", "starting_structure": "a calculated one from the Alexandria database"}, "values": {"sites": {"In1": {"Vzz_1e21_V_per_m2": 2.09, "asymmetry": 0.1, "isotope": "115In", "quadrupole_coupling_size_MHz": 39.0, "highest_NQR_line_MHz": 6.49}, "In2": {"Vzz_1e21_V_per_m2": -8.93, "asymmetry": 0.74, "isotope": "115In", "quadrupole_coupling_size_MHz": 167, "highest_NQR_line_MHz": 26.5}, "Hf": {"Vzz_1e21_V_per_m2": 1.36, "asymmetry": 0.05, "isotope": "177Hf", "quadrupole_coupling_size_MHz": 111, "highest_NQR_line_MHz": 23.8}, "I1": {"Vzz_1e21_V_per_m2": 21.3, "asymmetry": 0.4, "Vzz_axis": "towards a neighbouring Hf", "isotope": "127I", "quadrupole_coupling_size_MHz": 355, "highest_NQR_line_MHz": 103}, "I2": {"Vzz_1e21_V_per_m2": 21.3, "asymmetry": 0.7, "Vzz_axis": "towards a neighbouring Hf", "isotope": "127I", "quadrupole_coupling_size_MHz": 354, "highest_NQR_line_MHz": 98.5}, "I3": {"Vzz_1e21_V_per_m2": 28.8, "asymmetry": 0.81, "Vzz_axis": "along b (towards a neighbouring In)", "isotope": "127I", "quadrupole_coupling_size_MHz": 479, "highest_NQR_line_MHz": 131}, "I4": {"Vzz_1e21_V_per_m2": 18.5, "asymmetry": 0.27, "Vzz_axis": "towards a neighbouring Hf", "isotope": "127I", "quadrupole_coupling_size_MHz": 308, "highest_NQR_line_MHz": 91.0}, "I5": {"Vzz_1e21_V_per_m2": 17.8, "asymmetry": 0.6, "Vzz_axis": "towards a neighbouring Hf", "isotope": "127I", "quadrupole_coupling_size_MHz": 297, "highest_NQR_line_MHz": 83.9}}}, "ground_state": {"method": "r²SCAN+rVV10", "program": "dft", "energy_above_hull_meV_per_atom": 66, "magnetic_order": "none"}, "notes_on_the_results": {"notes": ["By Löwdin's projections, I1's p orbital along the axis of Vzz holds 1.65 electrons, and the two across it 1.80 each on average; I2's p orbital along the axis of Vzz holds 1.64 electrons, and the two across it 1.79 each on average; I3's p orbital along the axis of Vzz holds 1.58 electrons, and the two across it 1.85 each on average. These counts move charge from anions to cations, so they compare only between sites with like neighbours, and to about 0.03 electron. In our tests such counts followed large changes of a gradient, but not always those of about 10%.", "Where the asymmetry is near 1, Vzz's sign and axis say little.", "The remaining notes are on the crystal's structure and ground state.", "The crystal's relaxation moved far from the starting structure."]}, "run_times": {"this_property": ["r²SCAN+rVV10 single point with electric field gradients (11 atoms, 100 k-points): 32 s on 16 vCPUs (Intel Xeon).", "r²SCAN+rVV10 single point (11 atoms, 100 k-points): 16 s on 16 vCPUs (AMD EPYC).", "Together these used 13 vCPU-minutes."]}}